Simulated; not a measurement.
{"formula": "Ba2PtAg3Sn4", "space_group": "P-4m2", "property": "plasma frequency and Fermi velocity", "method": {"name": "r²SCAN", "program": "The DFT code and BoltzTraP2 26.3.1", "known_error": "In our tests on 28 metals, its plasma frequencies missed the measured ones by 13% in the median and were mostly too high, most of all in the magnets Fe and FeSn, at 1.7 and 2.6 times the measured."}, "notes": ["BoltzTraP2 interpolated the bands from 1260 irreducible k-points. The sums over the Fermi surface are at 300 K, without spin–orbit coupling. The plasma frequency is Drude's, unscreened. All electrons are taken to have one mean free path λ, which isn't calculated. Correlations that make electrons heavier are left out."], "values": {"plasma_frequency_eV": 4.62, "rms_fermi_velocity_1e5_m_per_s": 6.91, "resistivity_times_mean_free_path_1e-16_ohm_m2": 16.9, "lowest_plasma_frequency_eV": 2.27, "highest_plasma_frequency_eV": 5.42, "resistivity_times_mean_free_path_along_best_axis_1e-16_ohm_m2": 12.5, "resistivity_times_mean_free_path_along_worst_axis_1e-16_ohm_m2": 56.0}, "structure": {"cell": {"a": 4.817, "c": 11.312}, "sites": [["Ba", "2g", 0, 0.5, 0.242], ["Pt", "1a", 0, 0, 0], ["Ag", "1b", 0.5, 0.5, 0], ["Ag", "2g", 0, 0.5, 0.6376], ["Sn", "1c", 0.5, 0.5, 0.5], ["Sn", "1d", 0, 0, 0.5], ["Sn", "2g", 0, 0.5, 0.8851]], "relaxed_in": "r²SCAN", "starting_structure": "a calculated one from the Alexandria database"}, "ground_state": {"method": "r²SCAN", "program": "dft", "energy_above_hull_meV_per_atom": 55, "magnetic_order": "none"}, "notes_on_the_results": {"notes": ["The plasma frequency is 5.42 eV in the ab plane and 2.27 along c, with a root mean square of 4.62. On their own k-mesh, these sums have 0.45 states per eV and atom at the Fermi level.", "The resistivity times λ is 12.5 × 10⁻¹⁶ Ω m² in the ab plane and 56.0 along c, with a harmonic mean of 16.9."]}, "run_times": {"this_property": ["r²SCAN single point with band energies (10 atoms, 192 k-points, bands at 40 k-points): 31 s on 4 vCPUs (AMD EPYC).", "r²SCAN single point with band energies, 8 runs (10 atoms, 192 k-points): from 20 s (bands at 90 k-points) to 66 s (bands at 1,260 k-points) on 16 vCPUs (AMD EPYC), summing to 6.0 min.", "BoltzTraP2, band interpolation and Boltzmann transport, 5 runs (10 atoms, 6 bands): from 4 s (40 irreducible k-points) to 19 s (1,260 irreducible k-points) on 4 vCPUs (AMD EPYC), summing to 41 s.", "Together these used 1.7 vCPU-hours."]}}